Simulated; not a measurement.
{"formula": "CaHf15O31", "space_group": "P1", "property": "orbital make-up of the electronic states", "method": {"name": "r²SCAN, with Löwdin's projections of the states", "program": "our DFT code", "known_error": "In our tests on 61 crystals, our DFT code and VASP agreed within 0.05 eV on a centre and 1 point on a share nine times in ten, but another choice of orbitals often changes a share by 10 to 60% of itself, and typically moves a centre by 0.1 eV, or by 0.3 for an early metal's d and 0.7 for a metal's p."}, "notes": ["Our DFT code projects the states on free atoms' orbitals, made orthogonal by Löwdin's method, and our own script averages over energy, so counts and shares are approximate.", "A shell's centre is the mean energy of the middle 80% of its filled states, over all its element's atoms, and its marks are the means around their 10% and 90% points. Its count includes its share of the bonds, so a formally empty shell has one too.", "What a shell has below the lowest energy that is counted, as in the 2s bands of N, O and F, is left out, so its count can be short.", "Energies are from the valence-band top, and states are counted down to −12 eV. A shell may have gaps between its marks, so its centre is a mean and needn't be a level. Weight in a distant band can pull a mark far out, and the centre too.", "The shares of the highest filled and the lowest empty state are means over any states that are degenerate with them. Those within 0.3 eV can differ, since a flatter band nearby can outweigh that state.", "The rest of the states lies in shells that aren't named, such as most elements' outer s, or in no orbital, as between the atoms. Most metals' empty p shells aren't projected on, so their neighbours' counts and shares take in part of that weight.", "The empty d shell of Ca is projected on for the shares, and not for the counts.", "The d shell of Ca is wide enough to take in part of the neighbours' states, so its weight in the filled states can be too high.", "These states are calculated without spin–orbit coupling, which would split Hf 5d.", "The remaining notes are on the crystal's structure and ground state.", "The gap in r²SCAN is typically 20 to 30% too narrow, by our tests."], "structure": {"cell": {"a": 7.315, "b": 7.329, "c": 10.08, "alpha": 89.95, "beta": 89.8, "gamma": 88.29}, "sites": [["Ca", "1a", 0.001, 0.0005, 0.0015], ["Hf", "1a", 0.0046, 0.0034, 0.5029], ["Hf", "1a", 0.2135, 0.7297, 0.2317], ["Hf", "1a", 0.2194, 0.7238, 0.7353], ["Hf", "1a", 0.2451, 0.259, 0.2308], ["Hf", "1a", 0.2482, 0.2575, 0.738], ["Hf", "1a", 0.4645, 0.9795, 0.0048], ["Hf", "1a", 0.4688, 0.9739, 0.5008], ["Hf", "1a", 0.4933, 0.507, 0.4924], ["Hf", "1a", 0.4977, 0.5135, 0.0029], ["Hf", "1a", 0.7039, 0.2452, 0.7256], ["Hf", "1a", 0.7159, 0.2257, 0.2333], ["Hf", "1a", 0.7436, 0.7317, 0.7307], ["Hf", "1a", 0.7486, 0.7597, 0.233], ["Hf", "1a", 0.9639, 0.478, 0.0063], ["Hf", "1a", 0.9716, 0.4703, 0.4952], ["O", "1a", 0.0799, 0.2611, 0.8914], ["O", "1a", 0.0995, 0.2424, 0.4059], ["O", "1a", 0.2185, 0.477, 0.6013], ["O", "1a", 0.2281, 0.4875, 0.0935], ["O", "1a", 0.2331, 0.8787, 0.4065], ["O", "1a", 0.2466, 0.0006, 0.1441], ["O", "1a", 0.247, 1.0012, 0.6396], ["O", "1a", 0.2563, 0.8699, 0.8979], ["O", "1a", 0.3368, 0.4997, 0.332], ["O", "1a", 0.3542, 0.4969, 0.8299], ["O", "1a", 0.472, 0.7232, 0.6334], ["O", "1a", 0.4731, 0.7336, 0.137], ["O", "1a", 0.4762, 0.1353, 0.338], ["O", "1a", 0.4895, 0.257, 0.0986], ["O", "1a", 0.4878, 0.1397, 0.8371], ["O", "1a", 0.4926, 0.2529, 0.594], ["O", "1a", 0.5959, 0.7474, 0.4049], ["O", "1a", 0.6164, 0.7632, 0.9047], ["O", "1a", 0.7136, 0.9864, 0.1091], ["O", "1a", 0.7222, 0.9802, 0.6365], ["O", "1a", 0.7285, 0.3944, 0.8949], ["O", "1a", 0.7275, 0.384, 0.3998], ["O", "1a", 0.733, 0.5025, 0.1358], ["O", "1a", 0.7417, 0.4954, 0.6304], ["O", "1a", 0.8361, 0.999, 0.3455], ["O", "1a", 0.9658, 0.2226, 0.6389], ["O", "1a", 0.9754, 0.6582, 0.8412], ["O", "1a", 0.9762, 0.2538, 0.1487], ["O", "1a", 0.9784, 0.6364, 0.3401], ["O", "1a", 0.9869, 0.7377, 0.1091], ["O", "1a", 0.9883, 0.7494, 0.6005]], "relaxed_in": "r²SCAN", "starting_structure": "a calculated one from the Open Quantum Materials Database"}, "values": {"filled_shells": {"Hf 5d": {"electrons_per_atom": 1.7, "centre_eV": -3.43, "lower_mark_eV": -4.9, "upper_mark_eV": -1.4}, "O 2p": {"electrons_per_atom": 5.0, "centre_eV": -2.4, "lower_mark_eV": -4.6, "upper_mark_eV": -0.6}}, "shares_within_0.3_eV_of_the_valence_band_top_percent": {"O 2p": 95, "Hf 5d": 3, "the rest": 2}, "shares_within_0.3_eV_of_the_conduction_band_bottom_percent": {"Hf 5d": 50, "O 2p": 14, "Ca 3d": 8, "the rest": 27}, "shares_of_the_highest_filled_state_percent": {"O 2p": 97, "Hf 5d": 1, "the rest": 1}, "shares_of_the_lowest_empty_state_percent": {"Hf 5d": 45, "O 2p": 11, "Ca 3d": 8, "the rest": 36}}, "ground_state": {"method": "r²SCAN", "program": "our DFT code", "energy_above_hull_meV_per_atom": 62, "magnetic_order": "none"}, "run_times": {"this_property": ["Our DFT code, r²SCAN single point with density of states, 2 runs (47 atoms, 48 k-points, 384-point k-mesh for the density of states): 33 to 64 min each on 16 vCPUs (Intel Xeon).", "Of these, the runs added for the analysis of the shells (methods run: r²SCAN) used 8.8 vCPU-hours.", "Of these, the runs added for the analysis of the band edges (methods run: r²SCAN) used 17 vCPU-hours.", "A calculation may also rest on runs that weren't added for it."]}}